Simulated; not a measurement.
{"formula": "Sr2PdRhN2", "space_group": "Pmmm", "property": "optical response and colour of a metal", "method": {"name": "r²SCAN", "program": "dft", "known_error": "In our tests on 21 metals, its reflectance near 633 nm missed the measured one by 4 percentage points in the median, but by 19 to 28 in copper, TiN and AuAl₂, and in an earlier test by 38 in VN."}, "notes": ["The spectrum is that of independent particles, without local fields or spin–orbit coupling. The free electrons' damping isn't calculated, but taken as 0.1 eV. The transitions between bands are smeared by 0.1 eV, and their lifetimes, which would smooth peaks and dips, are left out.", "A reflectance is a flat surface's at normal incidence, and the colour is that of its mirror reflection in daylight. They and ε are means over polarisations. The film is free-standing and has that mean ε, and the sunlight is AM1.5G. The sphere is far smaller than the wavelength, and a value for a range is a mean over photon energy. The dip is the lowest clear local minimum from 390 to 750 nm, and its place is only rough.", "The lowest plasmon is taken as the first energy at which ε₁ rises through zero with an ε₂ under 2, or under 5 if that zero is sharp. The strongest peak of energy loss can lie far higher. Over 8 eV ε₁ often grazes zero, so the plasmon can be many eV wide, and another zero could have counted. Its energy hasn't been tested against measurement."], "values": {"unscreened_plasma_energy_of_free_electrons_eV": 4.74, "least_unscreened_plasma_energy_over_polarisations_eV": 1.36, "polarisation_of_plasmon_and_onset": "along a", "lowest_plasmon_eV": 11.89, "interband_onset_eV": null, "reflectance_percent": {"450 nm": 32, "550 nm": 27, "633 nm": 41, "650 nm": 44}, "permittivity_at_633_nm": {"ε1": 0.58, "ε2": 3.6}, "dip_in_reflectance": {"wavelength_nm": 520, "reflectance_percent": 26}, "interband_ε2": {"0.5 eV": 23, "0.75 eV": 8.9, "1 eV": 6.0, "1.25 eV": 5.1, "1.5 eV": 3.6, "2 eV": 3.4, "3 eV": 5.9, "5 eV": 3.9}, "colour_CIELAB": {"L*": 62, "a*": 14, "b*": -2, "C*": 14}, "sunlight_absorbed_by_an_opaque_piece_percent": 49, "daylight_through_a_10_nm_film_percent": 66, "width_of_hyperbolic_range_eV": 1.29, "absorption_of_a_small_sphere_in_water_um2_per_um3": {"400 to 700 nm": 27, "700 to 1350 nm": 8.4}, "mean_interband_ε2_from_800_to_2500_nm": 8.0}, "structure": {"cell": {"a": 3.759, "b": 3.873, "c": 7.657}, "sites": [["Sr", "2q", 0, 0, 0.2505], ["Pd", "1f", 0.5, 0.5, 0], ["Rh", "1h", 0.5, 0.5, 0.5], ["N", "1b", 0.5, 0, 0], ["N", "1g", 0, 0.5, 0.5]], "relaxed_in": "r²SCAN", "starting_structure": "a calculated one from the Open Quantum Materials Database"}, "ground_state": {"method": "r²SCAN", "program": "dft", "energy_above_hull_meV_per_atom": 30, "magnetic_order": "none"}, "notes_on_the_results": {"notes": ["The free electrons' plasma energy is 4.74 eV (6.1 along a, 5.3 along b and 1.4 along c). The plasmon is given for light polarised along a, where the crystal conducts best. That polarisation's ε₁ first rises through zero at 2.56 eV, but with an ε₂ of 4.9 that is too damped to count as a plasmon. With such a loss a zero counts only if its width is under a fifth of its energy, and this one's width is more than that energy. The lowest zero that is sharp, or has little loss, is the plasmon at 11.89 eV. By axis, the lowest plasmons are: none under 8 eV (a zero at 2.56 eV is too damped) along a, none under 8 eV (a zero at 2.14 eV is too damped) along b and 4.84 eV (a zero at 0.52 eV is too damped) along c.", "Up to 8 eV, the mean ε₂ of the transitions between bands has a local peak of 9.3 at 3.5 eV. For light polarised along a, the ε₂ of the transitions between bands is already over 1 at 0.3 eV, the lowest energy that is looked at, so no onset is given. A clear window, in which it stays under 1 just above the plasmon, is looked for only where the plasmon lies under 5 eV.", "At 633 nm, by axis, ε is −3.7 + 3.1i along a, −1.7 + 4.0i along b and 7.1 + 3.8i along c. Depending on the polarisation, it reflects 59% along a, 40% along b and 24% along c, a contrast of 34 points by the unrounded values.", "Between 0.5 and 5 eV, a small sphere of it in water absorbs with its most prominent peak at 1.93 eV, where its cross-section for each volume is 39 μm² per μm³ and ε is −4.1 + 3.0i for the polarisation that absorbs most. By 5 eV that cross-section has risen further, to 52. The sphere's plasmon needs ε₁ near −3.5 and a small ε₂.", "From 0.70 eV to 1.99 eV the crystal is hyperbolic: ε₁ is negative for one polarisation and positive for another, and in both larger in size than ε₂. The loss matters least at 1.84 eV, where ε is −5.5 + 2.7i along a, −3.0 + 4.0i along b and 6.9 + 3.6i along c. Its lower end is set by the positive ε₁, and just beyond it ε is 4.7 + 4.9i along c. Its upper end is set by the negative ε₁, and just beyond it ε is −3.2 + 3.3i along a."]}, "run_times": {"this_property": ["r²SCAN single point with independent-particle optics (6 atoms, 512 k-points, 87 bands, k·p interpolation between the k-points): 86 s on 4 vCPUs (AMD EPYC)."]}}